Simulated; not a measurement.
{"formula": "C7H9N", "space_group": "Fdd2", "property": "phonon spectrum", "method": {"name": "harmonic phonons by finite displacements in r²SCAN+rVV10", "program": "Our DFT code for the forces and phonopy 4.13 for the interpolation, with our own scripts for the force constants and sums", "known_error": "In our tests of r²SCAN, 11 of 136 crystals with a measured structure had an imaginary mode, and in 7 crystals whose lowest mode was at 20i to 73i cm⁻¹, VASP's lay within 9 cm⁻¹ of it."}, "notes": ["The LO–TO splitting is from Born charges and ε∞ found by perturbation theory in our DFT code with r²SCAN.", "The zone's boundary is listed only where a wave doubles the cell.", "The low modes, which move whole molecules or free atoms against one another, weren't tested against measurement.", "A negative frequency is an imaginary one.", "Wavevectors q are in the reciprocal axes of the conventional cell. After ≡ comes the shortest equivalent one.", "The remaining notes are on the crystal's structure and ground state.", "In a crystal of molecules, the gap in r²SCAN+rVV10 was typically 35 to 45% narrower than by G₀W₀ in our tests."], "caution": "Some of these results are doubtful; see the notes after them.", "values": {"has_imaginary_modes": null, "highest_frequency_cm-1": 3166, "optical_frequencies_at_gamma_cm-1": [-15, 35, 45, 57, 68, 73, 82, 97, 107, 127, 131, 131, 132, 206, 215, 221, 243, 297, 301, 428, 429, 445, 446, 550, 551, 553, 555, 574, 575, 729, 732, 750, 751, 803, 806, 903, 906, 927, 927, 981, 984, 1015, 1017, 1037, 1038, 1047, 1050, 1052, 1053, 1064, 1066, 1110, 1112, 1200, 1201, 1251, 1251, 1286, 1286, 1316, 1317, 1382, 1385, 1389, 1390, 1421, 1427, 1454, 1459, 1462, 1466, 1471, 1471, 1476, 1486, 1497, 1501, 1602, 1604, 1616, 1618, 3014, 3015, 3015, 3016, 3082, 3083, 3084, 3084, 3111, 3111, 3118, 3119, 3120, 3121, 3165, 3166, 3166, 3166], "frequencies_at_zone_boundary_cm-1": {"q = (1, 0, 0)": [-11, -11, 30, 30, 67, 67, 76, 76, 89, 89, 100, 100, 111, 111, 122, 122, 210, 210, 236, 236, 299, 299, 429, 429, 446, 446, 550, 550, 554, 554, 574, 574, 730, 730, 751, 751, 808, 808, 905, 905, 927, 927, 982, 982, 1016, 1016, 1038, 1038, 1049, 1049, 1052, 1052, 1066, 1066, 1111, 1111, 1200, 1200, 1251, 1251, 1285, 1285, 1316, 1316, 1384, 1384, 1389, 1389, 1424, 1424, 1457, 1457, 1466, 1466, 1470, 1470, 1481, 1481, 1499, 1499, 1603, 1603, 1617, 1617, 3014, 3014, 3016, 3016, 3083, 3083, 3084, 3084, 3111, 3111, 3119, 3119, 3120, 3120, 3166, 3166, 3166, 3166], "q = (0, 1, 0)": [-8, -8, 29, 29, 49, 49, 63, 63, 77, 77, 116, 116, 119, 119, 131, 131, 209, 209, 232, 232, 300, 300, 429, 429, 446, 446, 545, 545, 557, 557, 572, 572, 731, 731, 750, 750, 804, 804, 905, 905, 928, 928, 981, 981, 1016, 1016, 1035, 1035, 1050, 1050, 1054, 1054, 1065, 1065, 1114, 1114, 1201, 1201, 1252, 1252, 1285, 1285, 1316, 1316, 1383, 1383, 1390, 1390, 1424, 1424, 1455, 1455, 1460, 1460, 1471, 1471, 1485, 1485, 1501, 1501, 1605, 1605, 1618, 1618, 3015, 3015, 3016, 3016, 3083, 3083, 3084, 3084, 3111, 3111, 3119, 3119, 3120, 3120, 3166, 3166, 3166, 3166], "q = (1/2, 1/2, 1/2)": [34, 36, 39, 51, 56, 63, 72, 83, 87, 95, 101, 107, 112, 118, 129, 131, 207, 212, 222, 237, 300, 302, 427, 428, 452, 453, 548, 549, 556, 556, 569, 570, 728, 728, 750, 751, 804, 807, 902, 904, 925, 926, 984, 986, 1014, 1014, 1037, 1038, 1050, 1052, 1054, 1055, 1063, 1063, 1112, 1112, 1199, 1200, 1258, 1259, 1286, 1286, 1318, 1318, 1384, 1385, 1386, 1388, 1424, 1425, 1457, 1458, 1460, 1462, 1466, 1466, 1485, 1490, 1494, 1496, 1608, 1609, 1618, 1619, 3015, 3015, 3015, 3016, 3083, 3083, 3083, 3084, 3114, 3114, 3119, 3120, 3120, 3121, 3165, 3166, 3166, 3166], "q = (0, 0, 1) ≡ (1, 1, 0)": [42, 42, 45, 45, 57, 57, 79, 79, 93, 93, 96, 96, 113, 113, 116, 116, 214, 214, 229, 229, 300, 300, 428, 428, 446, 446, 546, 546, 558, 558, 572, 572, 731, 731, 750, 750, 804, 804, 906, 906, 928, 928, 981, 981, 1016, 1016, 1034, 1034, 1051, 1051, 1053, 1053, 1065, 1065, 1114, 1114, 1201, 1201, 1252, 1252, 1285, 1285, 1316, 1316, 1383, 1383, 1390, 1390, 1424, 1424, 1453, 1453, 1461, 1461, 1471, 1471, 1485, 1485, 1499, 1499, 1603, 1603, 1618, 1618, 3015, 3015, 3016, 3016, 3083, 3083, 3084, 3084, 3111, 3111, 3119, 3119, 3120, 3120, 3166, 3166, 3166, 3166]}, "dispersion_cm-1": {"(ζ, 0, 0)": {"ζ = 0": [-14, 0, 0, 0, 35, 45, 57, 68, 73, 83, 97, 107, 127, 131, 131, 132, 206, "…", 3121, 3165, 3166, 3166, 3166], "ζ = 5/12*": [-16, 2, 13, 36, 37, 52, 67, 71, 72, 83, 100, 108, 121, 126, 127, "…", 3121, 3165, 3166, 3166, 3166], "ζ = 1/2*": [-16, -2, 16, 37, 44, 56, 69, 72, 75, 83, 100, 108, 118, 124, 125, "…", 3121, 3165, 3166, 3166, 3166], "ζ = 1": [-11, -11, 30, 30, 67, 67, 76, 76, 89, 89, 100, 100, 111, 111, 122, 122, 210, 210, 236, 236, 299, 299, 429, 429, 446, 446, 551, 551, 554, 554, "…", 3111, 3111, 3119, 3119, 3120, 3120, 3166, 3166, 3166, 3166]}, "(0, ζ, 0)": {"ζ = 0": [-15, 0, 0, 0, 35, 45, 57, 68, 74, 82, 97, 107, 127, 131, 131, 132, 206, "…", 3120, 3121, 3165, 3166, 3166, 3166], "ζ = 1/2*": [5, 12, 35, 35, 43, 45, 49, 58, 74, 81, 105, 112, 122, 126, 130, "…", 3120, 3121, 3166, 3166, 3166, 3166], "ζ = 1": [-8, -8, 29, 29, 49, 49, 63, 63, 77, 77, 116, 116, 119, 119, 131, 131, 209, 209, 232, 232, 301, 301, 429, 429, 446, 446, 545, 545, 557, 557, "…", 3111, 3111, 3119, 3119, 3120, 3120, 3166, 3166, 3166, 3166]}, "(0, 0, ζ)": {"ζ = 0": [-15, 0, 0, 0, 35, 45, 57, 68, 73, 82, 97, 107, 127, 131, 132, 132, 206, "…", 3120, 3121, 3165, 3166, 3166, 3166], "ζ = 5/12*": [-18, 23, 39, 54, 62, 66, 78, 81, 84, 87, 95, 101, 120, 122, 127, "…", 3120, 3120, 3165, 3165, 3165, 3166], "ζ = 1/2*": [-12, 30, 48, 55, 63, 69, 78, 80, 88, 88, 96, 103, 118, 118, 125, 133, "…", 3120, 3121, 3165, 3165, 3166, 3166], "ζ = 1": [42, 42, 45, 45, 57, 57, 79, 79, 93, 93, 96, 96, 113, 113, 116, 116, 214, 214, 229, 229, 300, 300, 429, 429, 446, 446, 546, 546, 558, 558, "…", 3111, 3111, 3119, 3119, 3120, 3120, 3165, 3165, 3166, 3166]}}, "density_of_states": {"bin_width_cm-1": 200, "percent_of_modes": [16, 6, 10, 4, 8, 13, 11, 12, 4, 0, 0, 0, 0, 0, 0, 18], "percent_imaginary": 0.1}, "mean_frequency_cm-1": null, "zero_point_energy_meV_per_atom": null, "vibrational_entropy_J_per_K_mol_atoms": null, "isochoric_heat_capacity_J_per_K_mol_atoms": null}, "structure": {"cell": {"a": 13.557, "b": 14.45, "c": 6.193}, "sites": [["C", "8a", 0, 0, 0], ["C", "16b", 0.0206, 0.0805, 0.886], ["C", "16b", 0.0196, 0.078, 0.6609], ["C", "16b", 0.039, 0.1622, 0.5267], ["H", "8a", 0, 0, 0.1756], ["H", "16b", 0.0376, 0.1445, 0.9695], ["H", "16b", 0.0306, 0.3108, -0.0367], ["H", "16b", 0.0852, 0.1446, 0.3882], ["H", "16b", 0.0754, 0.2166, 0.6191], ["N", "8a", 0, 0, 0.552]], "relaxed_in": "r²SCAN+rVV10", "starting_structure": "a measured one from the Crystallography Open Database"}, "ground_state": {"method": "r²SCAN+rVV10", "program": "our DFT code", "energy_above_hull_meV_per_atom": 123, "magnetic_order": "none"}, "notes_on_the_results": {"notes": ["The force constants are from frozen waves at 5 distinct wavevectors, on a superlattice that is at least 12 Å across. One more wave was calculated, where the interpolation was imaginary. 2 further waves were calculated apart, and the interpolation doesn't use them.", "It isn't settled whether any mode is imaginary. The lowest calculated mode is 19i cm⁻¹ at q = (0, 0, 2/5). That mode's stiffness is within the calculation's noise of zero. It has 60% of its kinetic energy on C and 33% on H. H moves furthest.", "The optical frequencies at Γ are without the shift of the longitudinal modes, which takes none above the highest.", "The sums over the modes don't count as values, since they need every mode to be real, which is in doubt. With every imaginary mode taken as a real one of the same size, the sums over the zone give a mean frequency of 1237 cm⁻¹, a zero-point energy of 230.0 meV per atom, and at 298 K an entropy of 10.8 and a heat capacity of 8.4 J/(K·mol of atoms). The lowest gap in the spectrum runs from 135 to 206 cm⁻¹.", "The dispersion's lines are in the reciprocal axes of the conventional cell, and run from Γ up to the wave that doubles the primitive cell. A point with * is interpolated, which is least sure for the lowest branches, and can make a real mode imaginary. At ζ = 0 the longitudinal modes have their shift for that direction. Here the interpolation may well make the lowest modes too soft. Only the lowest and the highest modes are listed, and … stands for the rest.", "The remaining notes are on the crystal's structure and ground state.", "Its volume ends 6% smaller than in the measured structure from which it began. The calculation leaves out thermal and zero-point expansion."]}, "run_times": {"this_property": ["Our DFT code, r²SCAN+rVV10 single point, 2 runs (34 atoms): 15 s (45 k-points) and 19 s (32 k-points) on 4 vCPUs (Intel Xeon).", "Our DFT code, r²SCAN+rVV10 single point, 341 runs: from 4 s (34 atoms, 32 k-points) to 62 s (170 atoms, 15 k-points) on 16 vCPUs, summing to 97 min.", "Our DFT code, r²SCAN DFPT permittivity and Born charges with their ground state (34 atoms, 32 k-points, further k-points of its own for the field's response): 9 s on 16 vCPUs (Intel Xeon).", "phonopy, phonon spectrum and thermal properties from given force constants (34 atoms): 70 s on 4 vCPUs (Intel Xeon).", "phonopy, phonon density of states from given force constants (34 atoms): 24 s on 4 vCPUs (Intel Xeon).", "phonopy, phonon dispersion from given force constants (34 atoms): 2 s on 4 vCPUs (Intel Xeon).", "Together these used 26 vCPU-hours."]}}